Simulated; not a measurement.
{"formula": "Cs2RbLaCl6", "space_group": "C2/m", "property": "electric field gradients and quadrupole couplings", "method": {"name": "r²SCAN+rVV10", "program": "dft", "known_error": "In our tests on 74 crystals, 83 quadrupole couplings of various elements lay typically 10% from the measured ones, and within 25% four times in five, though small ones can be far off."}, "notes": ["The gradients are for atoms at rest. Vzz is the tensor's principal value of largest size. A coupling is the size of eQVzz/h, for the isotope's tabulated quadrupole moment Q (Stone, IAEA, INDC(NDS)-0833, 2021). A site's number counts its element's sites in the structure's order.", "The remaining notes are on the crystal's structure and ground state.", "The gap of a halide in r²SCAN+rVV10 is typically 25 to 35% too narrow, by our tests."], "caution": "Some of these results are doubtful; see the notes after them.", "structure": {"cell": {"a": 13.578, "b": 7.851, "c": 8.383, "beta": 122.95}, "sites": [["Cs", "4i", 0.2411, 0, 0.7345], ["Rb", "2a", 0, 0, 0], ["La", "2d", 0, 0.5, 0.5], ["Cl", "4i", 0.274, 0, 0.1739], ["Cl", "8j", 0.0643, 0.2533, 0.3362]], "relaxed_in": "r²SCAN+rVV10", "starting_structure": "a calculated one from the Alexandria database"}, "values": {"sites": {"Cs": {"Vzz_1e21_V_per_m2": -4.38, "asymmetry": 0.66, "isotope": "133Cs", "quadrupole_coupling_size_MHz": 0.363, "highest_NQR_line_MHz": 0.074}, "Rb": {"Vzz_1e21_V_per_m2": -3.08, "asymmetry": 0.47, "isotope": "87Rb", "quadrupole_coupling_size_MHz": 9.94, "highest_NQR_line_MHz": 5.15}, "La": {"Vzz_1e21_V_per_m2": -2.02, "asymmetry": 0.09, "isotope": "139La", "quadrupole_coupling_size_MHz": 10.1, "highest_NQR_line_MHz": 2.15}, "Cl1": {"Vzz_1e21_V_per_m2": 1.74, "asymmetry": 0.87, "Vzz_axis": "towards a neighbouring La", "isotope": "35Cl", "quadrupole_coupling_size_MHz": 3.45, "highest_NQR_line_MHz": 1.93}, "Cl2": {"Vzz_1e21_V_per_m2": 1.3, "asymmetry": 0.43, "Vzz_axis": "at 18° to its shortest bond (to La)", "isotope": "35Cl", "quadrupole_coupling_size_MHz": 2.57, "highest_NQR_line_MHz": 1.32}}}, "ground_state": {"method": "r²SCAN+rVV10", "program": "dft", "energy_above_hull_meV_per_atom": 45, "magnetic_order": "none"}, "notes_on_the_results": {"notes": ["By Löwdin's projections, Cl1's p orbital along the axis of Vzz holds 1.80 electrons, and the two across it 1.87 each on average; Cl2's p orbital along the axis of Vzz holds 1.81 electrons, and the two across it 1.86 each on average. These counts move charge from anions to cations, so they compare only between sites with like neighbours, and to about 0.03 electron. In our tests an imbalance of under 0.2 electron followed the gradient poorly.", "Where the asymmetry is near 1, Vzz's sign and axis say little."]}, "run_times": {"this_property": ["r²SCAN+rVV10 single point with electric field gradients (10 atoms, 5×5×5 k-mesh): 12 s on 16 vCPUs (Intel Xeon).", "r²SCAN+rVV10 single point (10 atoms, 5×5×5 k-mesh): 8 s on 16 vCPUs (AMD EPYC).", "Together these used 5.3 vCPU-minutes."]}}